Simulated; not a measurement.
{"formula": "TiTeSe4", "space_group": "C2/m", "property": "band gap", "method": {"name": "HSE06, without phonons or spin–orbit coupling, but for the values that name the coupling", "program": "dft", "known_error": "In our tests on 27 semiconductors to which it gave under 1 eV, HSE06 missed the measured gap by 0.2 eV on average."}, "notes": ["The change that spin–orbit coupling makes to the gap is from HSE06 made self-consistent with it.", "In our tests on 16 gaps under 4 eV, HSE06 with the coupling was 0.2 eV narrower than measured on average, and it can be 1 eV narrower in an ionic crystal.", "Coordinates of k are in the reciprocal axes of the conventional cell."], "structure": {"cell": {"a": 12.516, "b": 3.731, "c": 6.668, "beta": 99.5}, "sites": [["Ti", "2a", 0, 0, 0], ["Te", "2d", 0, 0.5, 0.5], ["Se", "4i", 0.1273, 0, 0.3449], ["Se", "4i", 0.3795, 0, 0.1154]], "relaxed_in": "r²SCAN+rVV10", "starting_structure": "a calculated one from the Open Quantum Materials Database"}, "values": {"band_gap_eV": 0.5, "gap_type": "indirect", "valence_top_at": "zone-boundary point k = (0, 0, 0.5)", "conduction_bottom_at": "zone-boundary point k = (0.5, 0.5, 0)", "least_direct_gap_eV": 0.65, "least_direct_gap_at": "zone-boundary point k = (0, 0, 0.5)", "band_gap_with_spin_orbit_eV": 0.44, "least_direct_gap_with_spin_orbit_eV": 0.57}, "ground_state": {"method": "r²SCAN+rVV10", "program": "dft", "energy_above_hull_meV_per_atom": 32, "band_gap_eV": 0.16, "band_gap_with_spin_orbit_eV": 0.13, "magnetic_order": "none"}, "notes_on_the_results": {"notes": ["The coupling changes the ground state's gap by at most a third, and on average narrows its direct gaps by under a third of the least one, so the bands are taken not to be inverted by it.", "The remaining notes are on the crystal's structure and ground state.", "The crystal's relaxation began in space group P-1 with 6 atoms in the primitive cell, and ended within 0.03 Å of the higher symmetry of space group C2/m.", "Another structure of this formula, one built by analogy in space group P2/m, lies 6 meV per atom below the crystal."]}, "run_times": {"this_property": ["HSE06 single point with band energies, 4 runs (6 atoms): from 15 s (80 k-points, bands at 1 k-point) to 27 s (80 k-points, bands at 5 k-points) on 16 vCPUs, summing to 81 s.", "HSE06 single point, 2 runs (6 atoms): 14 s (96 k-points) and 22 s (80 k-points) on 16 vCPUs.", "HSE06+SOC single point with band energies, 2 runs (6 atoms, 80 k-points): 2.0 min (bands at 5 k-points) and 3.0 min (bands at 1 k-point) on 16 vCPUs.", "Together these used 1.9 vCPU-hours."]}}